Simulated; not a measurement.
{"series": "Ions by the loss of H from AlHₙ, in the gas", "what_changes": "the number of H ligands, n", "about": "These values are gathered from the members' own records, and the series may have further members that aren't given here. A pair of members is compared in the methods that have both. The methods disagree on it if two put it in opposite orders, each by more than any stated margin, and it's otherwise too close to tell if one is within that margin. Signs are counted likewise. A percentage is null where the mean size is within the margin. Agreement between methods doesn't show that they're right.", "quantities": [{"quantity": "the threshold at 0 K of dissociative attachment, with the electron on what is lost, in eV", "methods_and_checks": ["A threshold is the least energy that an electron has to bring for the parts at rest, with no barrier or resonance calculated, and a negative one means that the step gives out energy. Single points in PySCF, in a triple-zeta basis with diffuse functions (quadruple zeta for CCSD(T)), on ωB97X-D3(BJ) structures, with a shared spin–orbit shift and, unless the value is vertical, zero-point energy. A member may never have been made. Each ion has the lowest form that any start reached. Other isomers weren't searched for, and may lie lower. Thresholds of attachment aren't checked against measurements."], "members": [{"member": "e⁻ + AlH → Al + H⁻", "ωB97M-V": 2.35, "PBE0-D3(BJ)": 2.3, "r²SCAN-D4": 2.22, "B2GP-PLYP-D3(BJ)": 2.45, "CCSD(T)": 2.34}, {"member": "e⁻ + AlH2 → AlH + H⁻", "ωB97M-V": 1.16, "PBE0-D3(BJ)": 1.52, "r²SCAN-D4": 1.63, "B2GP-PLYP-D3(BJ)": 1.54, "CCSD(T)": 1.31}, {"member": "e⁻ + AlH3 → AlH2 + H⁻", "ωB97M-V": 2.88, "PBE0-D3(BJ)": 2.79, "r²SCAN-D4": 2.73, "B2GP-PLYP-D3(BJ)": 3.0, "CCSD(T)": 2.88}], "agreement": {"margin": 0.05, "all methods": {"on_each_member's_sign": {"agree": 3, "disagree": 0}, "on_each_pair's_order": {"agree": 3, "disagree": 0}}, "PBE0-D3(BJ) against ωB97M-V": {"on_each_member's_sign": {"agree": 3, "disagree": 0}, "on_each_pair's_order": {"agree": 3, "disagree": 0}, "mean_difference": 0.0733, "mean_absolute_difference_as_percent_of_the_mean_size": 7.8, "mean_absolute_difference_in_changes_between_members_as_percent_of_their_mean_size": 26.2}, "r²SCAN-D4 against ωB97M-V": {"on_each_member's_sign": {"agree": 3, "disagree": 0}, "on_each_pair's_order": {"agree": 3, "disagree": 0}, "mean_difference": 0.0633, "mean_absolute_difference_as_percent_of_the_mean_size": 11.7, "mean_absolute_difference_in_changes_between_members_as_percent_of_their_mean_size": 36.0}, "B2GP-PLYP-D3(BJ) against ωB97M-V": {"on_each_member's_sign": {"agree": 3, "disagree": 0}, "on_each_pair's_order": {"agree": 3, "disagree": 0}, "mean_difference": 0.2, "mean_absolute_difference_as_percent_of_the_mean_size": 9.4, "mean_absolute_difference_in_changes_between_members_as_percent_of_their_mean_size": 16.3}, "CCSD(T) against ωB97M-V": {"on_each_member's_sign": {"agree": 3, "disagree": 0}, "on_each_pair's_order": {"agree": 3, "disagree": 0}, "mean_difference": 0.0467, "mean_absolute_difference_as_percent_of_the_mean_size": 2.5, "mean_absolute_difference_in_changes_between_members_as_percent_of_their_mean_size": 9.3}}}, {"quantity": "the threshold at 0 K of dissociative ionisation, in eV", "methods_and_checks": ["A threshold is the least energy that an electron has to bring for the parts at rest, with no barrier or resonance calculated, and a negative one means that the step gives out energy. Single points in PySCF, in a triple-zeta basis with diffuse functions (quadruple zeta for CCSD(T)), on ωB97X-D3(BJ) structures, with a shared spin–orbit shift and, unless the value is vertical, zero-point energy. A member may never have been made. Each ion has the lowest form that any start reached. Other isomers weren't searched for, and may lie lower. The check that follows covers only the members that are marked as within it. On 16 measured thresholds of dissociative ionisation (of halomethanes, three hydrides and three carbonyls), ωB97M-V is off by a mean of 0.25 eV (2.1%), which passes the limit of 3% that was set beforehand, as do its trends."], "members": [{"member": "e⁻ + AlH → Al⁺ + H + 2 e⁻", "ωB97M-V": 8.77, "PBE0-D3(BJ)": 8.97, "r²SCAN-D4": 9.06, "B2GP-PLYP-D3(BJ)": 8.84, "CCSD(T)": 9.02}, {"member": "e⁻ + AlH2 → AlH⁺ + H + 2 e⁻", "ωB97M-V": 10.12, "PBE0-D3(BJ)": 10.23, "r²SCAN-D4": 10.32, "B2GP-PLYP-D3(BJ)": 10.15, "CCSD(T)": 10.32}, {"member": "e⁻ + AlH3 → AlH2⁺ + H + 2 e⁻", "ωB97M-V": 10.61, "PBE0-D3(BJ)": 10.59, "r²SCAN-D4": 10.69, "B2GP-PLYP-D3(BJ)": 10.57, "CCSD(T)": 10.69}], "agreement": {"margin": 0.05, "all methods": {"on_each_member's_sign": {"agree": 3, "disagree": 0}, "on_each_pair's_order": {"agree": 3, "disagree": 0}}, "PBE0-D3(BJ) against ωB97M-V": {"on_each_member's_sign": {"agree": 3, "disagree": 0}, "on_each_pair's_order": {"agree": 3, "disagree": 0}, "mean_difference": 0.0967, "mean_absolute_difference_as_percent_of_the_mean_size": 1.1, "mean_absolute_difference_in_changes_between_members_as_percent_of_their_mean_size": 12.0}, "r²SCAN-D4 against ωB97M-V": {"on_each_member's_sign": {"agree": 3, "disagree": 0}, "on_each_pair's_order": {"agree": 3, "disagree": 0}, "mean_difference": 0.19, "mean_absolute_difference_as_percent_of_the_mean_size": 1.9, "mean_absolute_difference_in_changes_between_members_as_percent_of_their_mean_size": 11.4}, "B2GP-PLYP-D3(BJ) against ωB97M-V": {"on_each_member's_sign": {"agree": 3, "disagree": 0}, "on_each_pair's_order": {"agree": 3, "disagree": 0}, "mean_difference": 0.02, "mean_absolute_difference_as_percent_of_the_mean_size": 0.5, "mean_absolute_difference_in_changes_between_members_as_percent_of_their_mean_size": 6.0}, "CCSD(T) against ωB97M-V": {"on_each_member's_sign": {"agree": 3, "disagree": 0}, "on_each_pair's_order": {"agree": 3, "disagree": 0}, "mean_difference": 0.177, "mean_absolute_difference_as_percent_of_the_mean_size": 1.8, "mean_absolute_difference_in_changes_between_members_as_percent_of_their_mean_size": 9.2}}}, {"quantity": "the threshold at 0 K of dissociative attachment, with the electron on what remains, in eV", "methods_and_checks": ["A threshold is the least energy that an electron has to bring for the parts at rest, with no barrier or resonance calculated, and a negative one means that the step gives out energy. Single points in PySCF, in a triple-zeta basis with diffuse functions (quadruple zeta for CCSD(T)), on ωB97X-D3(BJ) structures, with a shared spin–orbit shift and, unless the value is vertical, zero-point energy. A member may never have been made. Each ion has the lowest form that any start reached. Other isomers weren't searched for, and may lie lower. Thresholds of attachment aren't checked against measurements."], "members": [{"member": "e⁻ + AlH → Al⁻ + H", "ωB97M-V": 2.8, "PBE0-D3(BJ)": 2.38, "r²SCAN-D4": 2.32, "B2GP-PLYP-D3(BJ)": 2.66, "CCSD(T)": 2.62}, {"member": "e⁻ + AlH2 → AlH⁻ + H", "ωB97M-V": 1.87, "PBE0-D3(BJ)": 1.78, "r²SCAN-D4": 1.89, "B2GP-PLYP-D3(BJ)": 1.93, "CCSD(T)": 1.82}, {"member": "e⁻ + AlH3 → AlH2⁻ + H", "ωB97M-V": 2.53, "PBE0-D3(BJ)": 2.38, "r²SCAN-D4": 2.48, "B2GP-PLYP-D3(BJ)": 2.58, "CCSD(T)": 2.48}], "agreement": {"margin": 0.05, "all methods": {"on_each_member's_sign": {"agree": 3, "disagree": 0}, "on_each_pair's_order": {"agree": 2, "disagree": 1}}, "PBE0-D3(BJ) against ωB97M-V": {"on_each_member's_sign": {"agree": 3, "disagree": 0}, "on_each_pair's_order": {"agree": 2, "disagree": 0, "too_close_to_tell": 1}, "mean_difference": -0.22, "mean_absolute_difference_as_percent_of_the_mean_size": 9.2, "mean_absolute_difference_in_changes_between_members_as_percent_of_their_mean_size": 35.5}, "r²SCAN-D4 against ωB97M-V": {"on_each_member's_sign": {"agree": 3, "disagree": 0}, "on_each_pair's_order": {"agree": 2, "disagree": 1}, "mean_difference": -0.17, "mean_absolute_difference_as_percent_of_the_mean_size": 7.6, "mean_absolute_difference_in_changes_between_members_as_percent_of_their_mean_size": 53.8}, "B2GP-PLYP-D3(BJ) against ωB97M-V": {"on_each_member's_sign": {"agree": 3, "disagree": 0}, "on_each_pair's_order": {"agree": 3, "disagree": 0}, "mean_difference": -0.01, "mean_absolute_difference_as_percent_of_the_mean_size": 3.5, "mean_absolute_difference_in_changes_between_members_as_percent_of_their_mean_size": 21.5}, "CCSD(T) against ωB97M-V": {"on_each_member's_sign": {"agree": 3, "disagree": 0}, "on_each_pair's_order": {"agree": 3, "disagree": 0}, "mean_difference": -0.0933, "mean_absolute_difference_as_percent_of_the_mean_size": 3.9, "mean_absolute_difference_in_changes_between_members_as_percent_of_their_mean_size": 14.0}}}]}